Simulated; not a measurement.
{"formula": "C22H24O2", "space_group": "P-1", "property": "effective masses", "method": {"name": "r²SCAN+rVV10 without spin–orbit coupling or phonons, as the bare bands' conductivity masses, averaged over each edge's carriers at 300 K", "program": "The DFT code and BoltzTraP2 26.3.1"}, "notes": ["A carrier's mass is the harmonic mean over directions.", "The distance to the next band is the least at one k-point, among the states within 0.1 eV of the edge.", "Values are capped at 50 mₑ. A heavier mass is only rough, and the interpolation's noise can make it far too light.", "Coordinates of k are in the reciprocal axes of the conventional cell.", "The remaining notes are on the crystal's structure and ground state.", "In a crystal of molecules, the gap in r²SCAN+rVV10 was typically 35 to 45% narrower than by G₀W₀ in our tests."], "caution": "Some of these results are doubtful; see the notes after them.", "structure": {"cell": {"a": 5.897, "b": 7.956, "c": 9.963, "alpha": 107.98, "beta": 104.49, "gamma": 102.08}, "sites": [["C", "2i", 0.0456, 0.49, 0.293], ["C", "2i", 0.0758, 0.7708, 0.9554], ["C", "2i", 0.162, 0.9682, 0.7663], ["C", "2i", 0.165, 0.6798, 0.8279], ["C", "2i", 0.22, 0.0819, 0.6909], ["C", "2i", 0.2419, 0.8118, 0.753], ["C", "2i", 0.3606, 0.043, 0.5988], ["C", "2i", 0.3788, 0.6148, 0.8926], ["C", "2i", 0.3826, 0.7735, 0.6604], ["C", "2i", 0.4142, 0.1638, 0.5165], ["C", "2i", 0.4424, 0.8867, 0.584], ["H", "2i", 0.0192, 0.4356, 0.6199], ["H", "2i", 0.0319, 0.674, 0.0096], ["H", "2i", 0.0914, 0.1948, 0.0852], ["H", "2i", 0.0498, 1.0013, 0.8354], ["H", "2i", 0.1139, 0.5853, 0.2423], ["H", "2i", 0.199, 0.4492, 0.3459], ["H", "2i", 0.1553, 0.2015, 0.7009], ["H", "2i", 0.2183, 0.8971, 0.0405], ["H", "2i", 0.3165, 0.5221, 0.9463], ["H", "2i", 0.4429, 0.5378, 0.8064], ["H", "2i", 0.4423, 0.6508, 0.6414], ["H", "2i", 0.4664, 0.2679, 0.022], ["O", "2i", 0.3429, 0.3003, 0.531]], "relaxed_in": "r²SCAN+rVV10", "starting_structure": "a measured one from the Crystallography Open Database"}, "values": {"electron_mass_mₑ": 5.4, "electron_masses_by_direction_mₑ": {"at 6° from a": 2.2, "at 6° from b": 9.8, "normal to the ab plane": "over 50"}, "electron_density_of_states_mass_mₑ": 6.0, "effective_density_of_conduction_states_at_300_K_per_cm3": 3.7e+20, "conduction_bottom_at": "zone-boundary point k = (0.5, 0, 0)", "distance_to_the_next_conduction_band_eV": 1.15, "hole_mass_mₑ": 15, "hole_masses_by_direction_mₑ": {"along b": 5.2, "at 10° from [10−1]": "over 50", "at 30° from [111]": "over 50"}, "hole_density_of_states_mass_mₑ": 15, "effective_density_of_valence_states_at_300_K_per_cm3": 1.5e+21, "valence_top_at": "zone-boundary point k = (−0.5, 0.5, 0.5)", "distance_to_the_next_valence_band_eV": 0.13}, "ground_state": {"method": "r²SCAN+rVV10", "program": "dft", "energy_above_hull_meV_per_atom": 121, "magnetic_order": "none"}, "notes_on_the_results": {"notes": ["Electrons, whose edge lies at the zone-boundary point k = (0.5, 0, 0): 2.22 mₑ at 6° from a, 9.83 at 6° from b and 160 normal to the ab plane, with a harmonic mean of 5.38. Their density-of-states mass, with all bands and valleys, is 5.97 mₑ. At the edge's own wavevector, the next band lies 1.37 eV higher. Among the states within 0.1 eV of the edge, that vertical distance falls to about 1.15 eV.", "Holes, whose edge lies at the zone-boundary point k = (−0.5, 0.5, 0.5): 5.22 mₑ along b, 91 at 10° from [10−1] and 930 at 30° from [111], with a harmonic mean of 14.7. Their density-of-states mass, with all bands and valleys, is 15.4 mₑ. At the edge's own wavevector, the next band lies 0.27 eV lower. Among the states within 0.1 eV of the edge, that vertical distance falls to about 0.13 eV.", "HSE06 puts the valence top at zone-boundary point k = (0.5, 0, −0.5), so the holes' masses may differ from these.", "The remaining notes are on the crystal's structure and ground state.", "Its volume ends 6% smaller than in the measured structure from which it began. The calculation leaves out thermal and zero-point expansion."], "on_the_method": {"known_error": "We have no test on crystals of molecules or on bands as narrow as its electrons' and holes', whose masses depend strongly on the functional, and whose real carriers often hop as small polarons."}}, "run_times": {"this_property": ["r²SCAN+rVV10 single point with band energies, 5 runs (48 atoms, 36 k-points): from 8 s (bands at 1 k-point) to 53 s (bands at 320 k-points) on 16 vCPUs, summing to 1.9 min.", "BoltzTraP2, band interpolation and Boltzmann transport (48 atoms, 5 bands, 327 irreducible k-points): 4 s on 4 vCPUs (AMD EPYC).", "Together these used 31 vCPU-minutes."]}}